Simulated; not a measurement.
{"formula": "BaO", "space_group": "Fm-3m", "property": "relaxed structure and ground state", "method": {"name": "r²SCAN+D3", "program": "dft", "in_general": "The crystal is relaxed with density functional theory in a plane-wave PAW code, using r²SCAN+D3, with spin. That is r²SCAN, a meta-GGA functional, with the D3(BJ) correction for dispersion forces. DFT starts from a learned potential's guess (PET-MAD or PET-OMat) where that lies near the starting structure, and from the starting structure too where the guess goes far. A few collinear magnetic orders are tried wherever a moment survives, and the relaxation keeps the starting symmetry unless such an order lowers it. All this is at 0 K, for perfectly ordered crystals, without zero-point energy, spin–orbit coupling or a Hubbard U. D3 adds an attraction between pairs of atoms, whose strength goes by their elements and their numbers of neighbours. It is used with Becke–Johnson damping and without its three-body term. D4 has one, but its pair terms differ too, since they depend on charges and have other fitted numbers. In the binding between layers, chains or molecules, that difference outweighed the triples in about half of 38 crystals that we compared. For some elements the pairs' strength can change abruptly with the number of neighbours, which put steps of up to 75 meV per atom in the energies of their measured crystals as we scaled the cells. Such steps turned up with Cr, Mn, Fe, Co, Ni, Ge, Mo, Tc, Ru, Pd, In, Sn, W, Re, Tl and Pb, though seldom with some of them."}, "structure": {"cell": {"a": 5.524}, "sites": [["Ba", "4a", 0, 0, 0], ["O", "4b", 0.5, 0.5, 0.5]], "relaxed_in": "r²SCAN+D3", "starting_structure": "a measured one from the Crystallography Open Database", "before_relaxation": {"space_group": "Fm-3m", "cell": {"a": 5.523}, "sites": [["Ba", "4a", 0, 0, 0], ["O", "4b", 0.5, 0.5, 0.5]]}}, "values": {"volume_Å3_per_atom": 21.07, "density_g_per_cm3": 6.04, "formation_energy_eV_per_atom": -2.821, "band_gap_eV": 2.34, "least_direct_gap_eV": 2.34, "magnetic_order": "none"}, "measured": ["Measured at an unlisted temperature: a = 5.523 Å (Wyckoff, Crystal Structures, volume 1, 1963; COD 9008599). That cell is probably in the old kX units, and so may be 0.2% too short. The relaxed volume is 0.1% larger."], "notes_on_the_results": {"notes": ["Relaxed BaO: space group Fm-3m, 2 atoms in the primitive cell, 21.07 Å³ per atom, 6.04 g/cm³", "Neighbours: Ba has 6 O at 2.76 Å [BaO₆ octahedron]. O has 6 Ba at 2.76 Å. The shortest Ba–Ba distance is 3.91 Å.", "Formation energy: −2.821 eV per atom, from bcc Ba (space group Im-3m) and O₂ molecules.", "Magnetism: no moments survive from a start with parallel spins.", "Band gap (r²SCAN+D3): 2.34 eV, direct, at X."]}, "run_times": {"this_calculation": ["The learned potential PET-MAD, first guess at the structure, which DFT may not use (2 atoms): 9 s on 4 vCPUs (AMD EPYC).", "r²SCAN+D3 single point, 2 runs (2 atoms): 1 s (1,024 k-points) and 13 s (6×6×6 k-mesh, spin-polarised) on 4 vCPUs (Intel Xeon).", "r²SCAN+D3 relaxation (2 atoms, 6×6×6 k-mesh, 4 steps): 2 s on 4 vCPUs (Intel Xeon).", "r²SCAN+D3 single point with band energies, 3 runs (2 atoms, 6×6×6 k-mesh): from 1 s (bands at 68 k-points) to 1 s (bands at 6 k-points) on 4 vCPUs (Intel Xeon), summing to 3 s.", "s-dftd3, D3 dispersion energies at several volumes (2 atoms): 1 s on 4 vCPUs (AMD EPYC).", "Together these used 1.9 vCPU-minutes."]}}